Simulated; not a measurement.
{"formula": "CsNaTiO3", "space_group": "Cmcm", "property": "point defect", "of": {"defect": "Cs vacancy"}, "method": {"name": "HSE06 supercell at one k-point, with the atoms held where r²SCAN left them after a search in PBEsol, and corrected for its size", "program": "VASP 6.6.1, with our DFT code for the band gap and the permittivities, and pydefect 0.10.1 for the correction", "known_error": "This sort of defect wasn't checked systematically, but donors' levels deeper than 0.1 eV were 0.3 eV from measured ones on average, and anion vacancies' 0.5 eV; it binds localised holes less deeply than our study in r²SCAN, by up to 2 eV in the widest gaps."}, "notes": ["Charges from +1 to −1 were calculated, in a supercell of 72 atoms whose images lie 11.2 Å apart. There, at one mean-value k-point, away from Γ, VASP relaxed five defect structures with PBEsol, and then, with r²SCAN, the best at each charge that the defect held. A relaxation stops, often at its first step in the second functional, once it is predicted to gain under 4 meV more in the first or 8 meV in the second, and that gain is counted. One that runs out of steps may have up to 50 meV left. The size correction (after Kumagai and Oba) uses a static permittivity of 7.4 to 16.1 by axis.", "In such a compound of Ti, HSE06's gap may be too wide as well as too narrow, and the levels' depths err with it.", "The remaining notes are on the crystal's structure and ground state.", "In a wide-gap oxide of Ti, V, Nb, Ta, Mo or W, the gap in r²SCAN is typically 0 to 15% below the measured edge of absorption, by our tests."], "caution": "Some of these results are doubtful; see the notes after them.", "values": {"host_band_gap_eV": 5.16, "stable_charges": [0, -1], "further_charges_may_be_stable": true, "transition_levels": [{"charges": "0/-1", "above_valence_band_eV": null, "below_conduction_band_eV": null}]}, "structure": {"cell": {"a": 6.007, "b": 11.207, "c": 5.627}, "sites": [["Cs", "4c", 0, 0.2317, 0.25], ["Na", "4c", 0, 0.9265, 0.25], ["Ti", "4c", 0, 0.5484, 0.25], ["O", "4c", 0, 0.7045, 0.25], ["O", "8e", 0.2885, 0, 0]], "relaxed_in": "r²SCAN", "starting_structure": "a calculated one from the Materials Project"}, "ground_state": {"method": "r²SCAN", "program": "our DFT code", "energy_above_hull_meV_per_atom": 0, "magnetic_order": "none"}, "notes_on_the_results": {"notes": ["VASP then ran HSE06 on two of the defect's structures and on the perfect cell, with the atoms held. Those are the states that were stable in r²SCAN or might become so, and the hybrid hasn't tested any other charge. The valence-band top is the perfect cell's highest level, moved by r²SCAN's step from its k-point to the true top, and the gap of 5.2 eV is HSE06's by our DFT code.", "As the Fermi level rises through the gap, the defect's charge goes from 0 to −1. (0/−1) isn't settled: at a charge of 0, the study in r²SCAN, with self-interaction taken out, traps its hole, and the hybrid binds it less than that study does, and by under 0.6 eV if at all, on a structure from that study. It isn't known whether the defect can turn positive.", "Counting from the valence-band top, the study from r²SCAN's energies, in the same gap, has (0/−1) at 0.86 eV. That study's energy at a charge of 0 isn't plain r²SCAN's, whose self-interaction tends to spread a carrier. The trapped hole's energy is taken from its orbital, as calculated in the same structure without that carrier.", "At a charge of −1, its 8 nearest O (at first 2.90 to 3.42 Å away) move about 0.05 Å outwards, and its 3 nearest Na (at first 3.33 to 3.42 Å away) move about 0.2 Å inwards.", "With self-interaction taken out, the study in r²SCAN traps a hole 0.86 eV from the valence-band top, at a charge of 0. Methods can differ by half an eV or more on such a carrier, even on one structure.", "These further numbers aren't settled. A state at a charge of 0 isn't counted, since a carrier is bound less than in r²SCAN with its self-interaction taken out. If it is counted, then by HSE06's own states, at 0 and −1, (0/−1) lies 0.45 eV above the valence-band top.", "No starting structure put a second hole into the first one's distortion, so a state with two may lie lower than any here, which would deepen its level or add one."]}, "run_times": {"this_property": ["Our DFT code, r²SCAN single point (12 atoms, 48 k-points): 11 s on 4 vCPUs (Intel Xeon).", "Our DFT code, HSE06 single point with band energies, 2 runs (12 atoms, 36 k-points, bands at 1 k-point): 20 s each on 16 vCPUs (AMD EPYC).", "Our DFT code, r²SCAN single point with band energies (12 atoms, 90 k-points, bands at 4 k-points): 15 s on 4 vCPUs (Intel Xeon).", "Our DFT code, r²SCAN DFPT Γ-point phonons, permittivity and Born charges with their ground state (12 atoms, 48 k-points, further k-points of its own for the field's response): 19 s on 16 vCPUs (AMD EPYC).", "pydefect, finite-size charge corrections, 14 runs: 2 to 3 s each on 4 vCPUs (AMD EPYC), summing to 35 s.", "Its runs, timed or not, include those on the perfect crystal, and the semilocal search for the defect's structures."]}}